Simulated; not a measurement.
{"formula": "C12H12Br2CdN2O2", "space_group": "P-1", "property": "point defect", "of": {"defect": "Br vacancy"}, "method": {"name": "HSE06 supercell at one k-point, with the atoms held where r²SCAN+rVV10 left them after a search in PBEsol, and corrected for its size", "program": "VASP 6.6.1, with our DFT code for the band gap and the permittivities, and pydefect 0.10.1 for the correction", "known_error": "Seven anion vacancies' levels were 0.5 eV from measured ones on average."}, "notes": ["Charges from +3 to −1 were calculated, in a supercell of 124 atoms whose images lie 10.7 Å apart. There, at one mean-value k-point, away from Γ, VASP relaxed twelve defect structures with PBEsol, and then, with r²SCAN+rVV10, the best at each charge that the defect held. A relaxation stops, often at its first step in the second functional, once it is predicted to gain under 4 meV more in the first or 8 meV in the second, and that gain is counted. One that runs out of steps may have up to 50 meV left. The size correction (after Kumagai and Oba) uses a static permittivity of 4.1 to 5.9 by axis.", "Only the nearest neighbours are listed, so longer bonds may be left out.", "The remaining notes are on the crystal's structure and ground state.", "The gap in r²SCAN+rVV10 is typically 20 to 30% too narrow, by our tests."], "caution": "Some of these results are doubtful; see the notes after them.", "structure": {"cell": {"a": 4.011, "b": 7.966, "c": 9.972, "alpha": 83.56, "beta": 83.28, "gamma": 84.32}, "sites": [["N", "2i", 0.0224, 0.2136, 0.7972], ["H", "2i", 0.0359, 0.6003, 0.0653], ["H", "2i", 0.0717, 0.909, 0.6873], ["H", "2i", 0.1689, 0.4154, 0.332], ["H", "2i", 0.1951, 0.5907, 0.7535], ["H", "2i", 0.3896, 0.6125, 0.1505], ["H", "2i", 0.3374, 0.7063, 0.5263], ["Cd", "1a", 0, 0, 0], ["C", "2i", 0.0242, 0.508, 0.7216], ["C", "2i", 0.1151, 0.6182, 0.1634], ["C", "2i", 0.1921, 0.2382, 0.6802], ["C", "2i", 0.264, 0.9472, 0.6072], ["C", "2i", 0.3555, 0.1132, 0.5914], ["C", "2i", 0.409, 0.8349, 0.5164], ["O", "2i", 0.2161, 0.4004, 0.6263], ["Br", "2i", 0.4208, 0.188, 0.1024]], "relaxed_in": "r²SCAN+rVV10", "starting_structure": "a measured one from the Crystallography Open Database"}, "values": {"host_band_gap_eV": 3.48, "stable_charges": null, "transition_levels": [{"charges": "+1/-1", "above_valence_band_eV": null, "below_conduction_band_eV": null}]}, "ground_state": {"method": "r²SCAN+rVV10", "program": "our DFT code", "energy_above_hull_meV_per_atom": 217, "magnetic_order": "none"}, "notes_on_the_results": {"notes": ["VASP then ran HSE06 on two of the defect's structures and on the perfect cell, with the atoms held. Those are the states that were stable in r²SCAN or might become so, and the hybrid hasn't tested any other charge. The valence-band top is the perfect cell's highest level, moved by r²SCAN's step from its k-point to the true top, and the gap of 3.5 eV is HSE06's by our DFT code.", "The study in r²SCAN has these doubts. At a charge of −1, but for the move of the conduction-band bottom to HSE06's, electrons are bound hardly more deeply than in the perfect crystal, if at all, and may lie on the host. So that charge isn't counted. Whether a charge more negative than +1 is stable isn't known, since that turns on an energy that this method can't give. The hybrid ran only on its structures, so a level beside a charge of −1 isn't settled here either.", "As the Fermi level rises through the gap, the defect's charge seems to go from +1 to −1. (+1/−1) isn't settled: at a charge of 0, no state was found that holds its electron, but with a calculated band mass of 1.8 free-electron masses that would be bound too tightly for a hydrogen-like model. Whatever that state's energy, the charges +1 and −1 cross 3.20 eV above the valence-band top and 0.27 eV below the conduction-band bottom, so the donor level is at least that deep. The charge of −1 may not be stable at all, since the state at a charge of 0 may lie lower.", "Counting from the valence-band top, the study from r²SCAN+rVV10's energies, in the same gap, has (+1/−1) unsettled at 3.06 eV. Not all of that study's levels are settled.", "At a charge of +1, its 2 nearest Cd (at first 2.72 to 2.79 Å away) move about 0.3 Å outwards, and its 8 nearest H (at first 2.80 to 3.19 Å away) move about 0.05 Å inwards. At a charge of −1, one Cd atom nearby moves 1.0 Å towards the site, and then has 2 N at 2.50 to 2.84 Å, 1 Cd at 2.73 Å, 2 Br at 2.90 Å and 2 H at 2.93 to 3.05 Å.", "HSE06 often makes so wide a gap too narrow, by a few tenths of an eV or, in the widest, by over 2 eV, so levels may lie further from one edge or both than is given, and one just inside the true gap may be missed."]}, "run_times": {"this_property": ["Our DFT code, r²SCAN single point, 2 runs (31 atoms): 7 s (36 k-points) and 19 s (144 k-points) on 16 vCPUs (AMD EPYC).", "Our DFT code, r²SCAN single point with band energies, 3 runs (31 atoms, 36 k-points): from 6 s (bands at 15 k-points) to 15 s (bands at 114 k-points) on 16 vCPUs (AMD EPYC), summing to 30 s.", "Our DFT code, HSE06 single point with band energies (31 atoms, 36 k-points, bands at 2 k-points): 3.4 min on 16 vCPUs (AMD EPYC).", "Our DFT code, r²SCAN single point with band energies (31 atoms, 64 k-points, bands at 4 k-points): 8 s on 16 vCPUs (AMD EPYC).", "Our DFT code, r²SCAN DFPT Γ-point phonons, permittivity and Born charges with their ground state (31 atoms, 56 k-points, further k-points of its own for the field's response): 85 s on 16 vCPUs (AMD EPYC).", "pydefect, finite-size charge corrections, 13 runs: 2 to 3 s each on 4 vCPUs (AMD EPYC), summing to 32 s.", "Its runs, timed or not, include those on the perfect crystal, and the semilocal search for the defect's structures."]}}